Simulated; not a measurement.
{"formula": "Sc4HfCu5", "space_group": "P4/mmm", "property": "plasma frequency and Fermi velocity", "method": {"name": "r²SCAN", "program": "The DFT code and BoltzTraP2 26.3.1", "known_error": "In our tests on 28 metals, its plasma frequencies missed the measured ones by 13% in the median and were mostly too high, most of all in the magnets Fe and FeSn, at 1.7 and 2.6 times the measured."}, "notes": ["BoltzTraP2 interpolated the bands from 132 irreducible k-points. The sums over the Fermi surface are at 300 K, without spin–orbit coupling. The plasma frequency is Drude's, unscreened. All electrons are taken to have one mean free path λ, which isn't calculated. Correlations that make electrons heavier are left out.", "These are the figures of the magnetic order that is given, and can change much with that order."], "caution": "The crystal's structure or ground state is in some doubt; see the notes after the results.", "structure": {"cell": {"a": 3.229, "c": 16.233}, "sites": [["Sc", "2g", 0, 0, 0.2007], ["Sc", "2g", 0, 0, 0.4001], ["Hf", "1a", 0, 0, 0], ["Cu", "1d", 0.5, 0.5, 0.5], ["Cu", "2h", 0.5, 0.5, 0.0966], ["Cu", "2h", 0.5, 0.5, 0.3008]], "relaxed_in": "r²SCAN", "starting_structure": "a calculated one from the Alexandria database"}, "values": {"plasma_frequency_eV": 4.58, "rms_fermi_velocity_1e5_m_per_s": 4.48, "resistivity_times_mean_free_path_1e-16_ohm_m2": 11.1, "lowest_plasma_frequency_eV": 4.13, "highest_plasma_frequency_eV": 4.79, "resistivity_times_mean_free_path_along_best_axis_1e-16_ohm_m2": 10.1, "resistivity_times_mean_free_path_along_worst_axis_1e-16_ohm_m2": 13.6, "spin_polarisation_of_current_percent": -10}, "ground_state": {"method": "r²SCAN", "program": "dft", "energy_above_hull_meV_per_atom": 18, "magnetic_order": "ferromagnetic", "kind_of_order_is_decided_in_this_method": false}, "notes_on_the_results": {"notes": ["The plasma frequency is 4.79 eV in the ab plane and 4.13 along c, with a root mean square of 4.58.", "The resistivity times λ is 10.1 × 10⁻¹⁶ Ω m² in the ab plane and 13.6 along c, with a harmonic mean of 11.1.", "The mean plasma frequency is 3.07 eV for the majority spin and 3.40 eV for the minority spin, which add in squares. In these sums the two spins have 0.36 and 0.32 states per eV and atom, with root-mean-square velocities of 4.12 and 4.86 × 10⁵ m/s. With one relaxation time, the current's spin polarisation is 10%, in favour of the minority spin.", "The remaining notes are on the crystal's structure and ground state.", "The magnetic order is undecided, since the lowest states are too close to rank with confidence. DFT often gives a metal weak moments that the real one lacks, so this one's may not be real."]}, "run_times": {"this_property": ["r²SCAN single point with band energies, 3 runs (10 atoms, 484 k-points, spin-polarised): from 19 s (bands at 56 k-points) to 42 s (bands at 320 k-points) on 16 vCPUs (AMD EPYC), summing to 82 s.", "BoltzTraP2, band interpolation and Boltzmann transport, 2 runs (10 atoms, 18 bands): 8 s (132 irreducible k-points) and 9 s (56 irreducible k-points) on 4 vCPUs (Intel Xeon).", "Together these used 23 vCPU-minutes."]}}